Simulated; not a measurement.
{"formula": "C8H16N4S2", "space_group": "C2/c", "property": "refractive index and optical absorption", "method": {"name": "r²SCAN+rVV10 by independent particles, moved to HSE06's gap, without excitons, local fields, phonons or spin–orbit coupling", "program": "dft", "known_error": "In our tests on three crystals of molecules or rare-gas atoms the refractive index was 6 to 9% too high, partly because their relaxed cells are denser than the measured ones."}, "notes": ["Local fields, which are strong in a molecule or a molecular ion, would lower the index most along its bonds, and can halve the birefringence.", "The onsets rest on HSE06's gap, which is too narrow in such crystals, and leave out excitons, which lower a real edge and so take back much of that error, or reverse it. In our two tests, that gap lay 0.3 and 0.4 eV above the measured edge of absorption.", "Coordinates of k are in the reciprocal axes of the conventional cell."], "caution": "The crystal's structure or ground state is in some doubt; see the notes after the results.", "structure": {"cell": {"a": 15.602, "b": 5.985, "c": 11.95, "beta": 103.72}, "sites": [["C", "8f", 0.023, 0.1346, 0.3748], ["C", "8f", 0.0384, 0.2021, 0.7192], ["C", "8f", 0.0903, 0.1551, 0.2987], ["C", "8f", 0.2144, 0.2529, 0.0343], ["H", "8f", 0.0059, 0.2974, 0.4045], ["H", "8f", 0.0216, 0.2987, 0.6393], ["H", "8f", 0.0494, 0.0311, 0.4503], ["H", "8f", 0.0984, 0.2741, 0.7738], ["H", "8f", 0.0992, 0.3284, 0.2751], ["H", "8f", 0.155, 0.0902, 0.3428], ["H", "8f", 0.1493, 0.0468, 0.125], ["H", "8f", 0.2373, 0.0711, 0.5689], ["N", "8f", 0.0587, 0.0285, 0.191], ["N", "8f", 0.2013, 0.0635, 0.0833], ["S", "8f", 0.1583, 0.4878, 0.0437]], "relaxed_in": "r²SCAN+rVV10", "starting_structure": "a measured one from the Crystallography Open Database"}, "values": {"refractive_index_at_long_wavelengths": 1.76, "electronic_permittivity": 3.11, "refractive_index_at_589_nm": 1.82, "refractive_index_at_589_nm_by_polarisation": {"at 31° from c": 1.66, "at 17° from a": 1.8, "along b": 1.98}, "birefringence_at_long_wavelengths": 0.254, "birefringence_at_589_nm": 0.318, "abbe_number": null, "onset_of_direct_absorption_at_1_per_μm_eV": 2.7, "onset_above_band_gap_eV": 0.05, "onset_of_direct_absorption_at_10_per_μm_eV": 3.92, "direct_absorption_at_589_nm_per_μm": 0, "efficiency_of_an_ideal_solar_cell_0.5_μm_thick_by_direct_absorption_percent": 5.9}, "ground_state": {"method": "r²SCAN+rVV10", "program": "dft", "energy_above_hull_meV_per_atom": 175, "magnetic_order": "none"}, "notes_on_the_results": {"notes": ["Every transition is moved up by 0.98 eV, which makes the least direct gap 2.67 eV, as in HSE06. The band gap in HSE06 is 2.65 eV, and without phonons nothing is absorbed between the two.", "The transition across r²SCAN+rVV10's least direct gap, at the zone-boundary point k = (1, 0, 0), is weak: its Kane energy 2|p|²/m is 0.02 eV, as a mean over polarisations. No transition at that point up to 3.0 eV higher has a mean Kane energy of 1 eV.", "Some polarisation reaches 1 per μm at 2.67 eV, and at 2.82 eV all of them do, a spread of 0.14 eV. The first polarisation lies at 9° from a and the last at 44° from c, 69° apart.", "Up to 10 eV, the mean ε₂, smoothed by 0.1 eV, has peaks of 0.28 at 2.8 eV, 4.1 at 4.2 eV, 0.37 at 5.9 eV and 3.9 at 6.7 eV.", "The mean index rises by 0.0642 from 656 to 486 nm, for an Abbe number of 12.8, which doesn't count, since the crystal absorbs at or near those wavelengths.", "Sunlight (AM1.5G) offers 4.5 mA/cm² above the band gap of 2.65 eV, of which a film 500 nm thick on a mirror, with no reflection at its front, absorbs 2.8. With only the radiative loss of a perfect absorber with that gap, a film's efficiency would be 5.9%.", "The remaining notes are on the crystal's structure and ground state.", "Its volume ends 8% smaller than in the measured structure from which it began. The calculation leaves out thermal and zero-point expansion.", "In our tests on crystals of molecules, so narrow a gap in r²SCAN+rVV10 was typically 25 to 40% narrower than HSE06's, which may itself be too narrow."]}, "run_times": {"this_property": ["HSE06 single point with band energies (60 atoms, 24 k-points, bands at 5 k-points): 34 s on 32 vCPUs (AMD EPYC).", "r²SCAN+rVV10 single point with independent-particle optics (60 atoms, 30 k-points, 217 bands, k·p interpolation between the k-points): 28 s on 16 vCPUs (AMD EPYC).", "r²SCAN+rVV10 single point with independent-particle optics (60 atoms, 30 k-points, 1 k-point for the optics, 76 empty bands): 27 s on 16 vCPUs (AMD EPYC).", "Together these used 33 vCPU-minutes."]}}